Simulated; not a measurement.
{"formula": "LiTlOs2O8", "space_group": "C2/m", "property": "electric field gradients and quadrupole couplings", "method": {"name": "r²SCAN", "program": "dft", "known_error": "These runs use the DFT code's usual PAW data, as the ground state did."}, "notes": ["The gradients are for atoms at rest. Vzz is the tensor's principal value of largest size. A coupling is the size of eQVzz/h, for the isotope's tabulated quadrupole moment Q (Stone, IAEA, INDC(NDS)-0833, 2021). A site's number counts its element's sites in the structure's order.", "Spin–orbit coupling is left out, which can move the gradients at and beside Tl and Os. In our tests it moved some heavy elements' by next to nothing, and Bi's in Bi₂Se₃ by over half.", "We haven't compared a gradient at Tl and Os with measurement, so the known error doesn't cover it.", "The gradients are those of the magnetic state, whose order, uneven filling of the orbitals or slight distortion can give a site a gradient or an asymmetry that the structure's symmetry forbids. Where it makes a site's atoms differ, the largest is given. An NQR line leaves out the hyperfine field of that order, which would split it.", "The gradient at Os depends on how its open d shell is filled, which spin–orbit coupling, left out here, can change. In our tests on four salts of Fe with nearly degenerate d orbitals, the splittings were mostly 1.6 to 3 times too large.", "The remaining notes are on the crystal's structure and ground state.", "Without a U, r²SCAN can turn an insulating oxide or halide with moments into a metal.", "r²SCAN can give a metal moments that are too large, or that the real one lacks, and can choose the wrong order."], "caution": "Some of these results are doubtful; see the notes after them.", "values": {"sites": {"Li": {"Vzz_1e21_V_per_m2": -0.08, "asymmetry": 0.09, "isotope": "7Li", "quadrupole_coupling_size_MHz": 0.074, "highest_NQR_line_MHz": 0.037}, "Tl": {"Vzz_1e21_V_per_m2": -10.3, "asymmetry": 0.23}, "Os": {"Vzz_1e21_V_per_m2": -8.34, "asymmetry": 0.23, "Vzz_axis": "along a", "isotope": "189Os", "quadrupole_coupling_size_MHz": 173, "highest_NQR_line_MHz": 87.5}, "O1": {"Vzz_1e21_V_per_m2": -6.21, "asymmetry": 0.93, "isotope": "17O", "quadrupole_coupling_size_MHz": 3.84, "highest_NQR_line_MHz": 1.03}, "O2": {"Vzz_1e21_V_per_m2": -6.37, "asymmetry": 0.95, "isotope": "17O", "quadrupole_coupling_size_MHz": 3.94, "highest_NQR_line_MHz": 1.05}, "O3": {"Vzz_1e21_V_per_m2": 7.05, "asymmetry": 0.81, "isotope": "17O", "quadrupole_coupling_size_MHz": 4.37, "highest_NQR_line_MHz": 1.19}}}, "structure": {"cell": {"a": 8.377, "b": 5.961, "c": 7.909, "beta": 95.55}, "sites": [["Li", "2a", 0, 0, 0], ["Tl", "2c", 0, 0, 0.5], ["Os", "4i", 0.385, 0, 0.2094], ["O", "4i", 0.2441, 0, 0.0347], ["O", "4i", 0.3252, 0, 0.4144], ["O", "8j", 0.0092, 0.2486, 0.8027]], "relaxed_in": "r²SCAN", "starting_structure": "a calculated one from the Alexandria database"}, "ground_state": {"method": "r²SCAN", "program": "dft", "energy_above_hull_meV_per_atom": 47, "magnetic_order": "ferromagnetic", "kind_of_order_is_decided_in_this_method": false}, "notes_on_the_results": {"notes": ["By Löwdin's projections in the DFT code, Os's d orbitals hold 5.54 electrons, and dxy + dx²−y² − (dxz + dyz)/2 − dz² is −0.35, with z along the axis of Vzz. These counts move charge from anions to cations, so they compare only between sites with like neighbours, and to about 0.03 electron. A positive imbalance makes Vzz more positive, but uneven p orbitals, which aren't counted, often outweigh it.", "At Li, Tl, O1, O2 and O3, a coarser mesh of k-points may change the gradient by up to a quarter, or by 0.04 × 10²¹ V/m² where it is small.", "Where the asymmetry is near 1, Vzz's sign and axis say little.", "The remaining notes are on the crystal's structure and ground state.", "The magnetic order is undecided, since the lowest states are too close to rank with confidence."]}, "run_times": {"this_property": ["r²SCAN single point with electric field gradients (12 atoms, 968 k-points, spin-polarised): 70 s on 16 vCPUs (Intel Xeon).", "r²SCAN single point with electric field gradients on a coarser k-mesh as a check (12 atoms, 480 k-points, spin-polarised): 3.1 min on 4 vCPUs (Intel Xeon).", "r²SCAN single point (12 atoms, 480 k-points, spin-polarised): 28 s on 16 vCPUs (AMD EPYC).", "Together these used 39 vCPU-minutes."]}}